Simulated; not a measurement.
{"series": "Hf through openings in monolayer 1H-WS₂", "what_changes": "the opening", "about": "These values are gathered from the members' own records, and the series may have further members that aren't given here. A pair of members is compared in the methods that have both. The methods disagree on it if two put it in opposite orders, each by more than any stated margin, and it's otherwise too close to tell if one is within that margin. Signs are counted likewise. A percentage is null where the mean size is within the margin. Agreement between methods doesn't show that they're right.", "quantities": [{"quantity": "the barrier for one neutral atom to pass through, from where it lands on the upper face (0 where it falls into the opening; a low one can hide a deep trap, as it leaves out the energy to get away), in eV", "methods_and_checks": ["Plane-wave PAW DFT in our DFT code, on a neutral, free-standing sheet. r²SCAN+rVV10 (in TaS₂ and NbS₂, rev-vdW-DF2) relaxed the minima and paths, which the learned potential PET-MAD-S 1.6 proposed, and the other functionals are single points at its structures. The barriers are unchecked, as we found no measured one for a metal's passage through a known opening. Against related measurements, mostly on supported sheets or bulk crystals, r²SCAN+rVV10 missed two of our marks. Taking a top under the free atom's energy plus 0.3 eV as passable, it gave 4 of 5 reported outcomes (3 of them inferred with DFT's help), but not the only one that was blocked, Au at bilayer silica. For K on graphene it gave a binding 46% (0.46 eV) stronger, and a height just over 7% lower, than those on graphite, against marks of 25% and 7%. It met our marks on 6 bond lengths in graphene's holes (1.2% off on average; 4 are EXAFS fits of N-doped carbon powders) and on adatoms' sites and magnetism (5 of 6 right, but not Co's site). The search can miss a lower path or minimum. A second one, with other random starts and twice the effort, moved 5 of 58 random cases' barriers by over 0.1 eV: one down by 0.4 eV (53%), and four up by 8 to 14%. Another learned potential led DFT to a barrier over 0.1 eV lower in 2 of 27 (by 4 to 5%), and to such a deeper minimum in 1 of 28 (by 7% of its binding). Cells about twice as large moved 10 barriers by 0.05 eV on average (1.5% of their mean, but 45% of the smallest), and their binding energies by up to 7%, though the cases that depend most on the k-mesh weren't among them. In 4 cases VASP, on the same structures, differed by up to 0.02 eV in the barrier (at most 8%) and up to 0.13 eV in the binding energy (29% of that one)."], "members": [{"member": "O in place of one S of the upper face", "r²SCAN+rVV10": 3.55, "HSE06+rVV10": 3.29, "rev-vdW-DF2": 3.83, "RPBE": 4.08}, {"member": "no defect", "note": "A trap lies on the path, out of which the atom has to climb about 4.7 eV in r²SCAN+rVV10, more than the barrier from above. In r²SCAN+rVV10 the cell's moment is 4 μB at the upper landing and 0 at the top, so the barrier assumes that the spin changes freely on the way.", "r²SCAN+rVV10": 3.27, "HSE06+rVV10": 3.09, "rev-vdW-DF2": 3.25, "RPBE": 3.57}, {"member": "one S vacancy in the upper face", "r²SCAN+rVV10": 6.38, "HSE06+rVV10": 6.33, "rev-vdW-DF2": 6.41, "RPBE": 6.59}, {"member": "one W vacancy", "note": "From above the atom relaxes as far as it does from below, so no barrier was found on the way in. What holds it back is the depth of its minimum. In r²SCAN+rVV10 the opening holds the atom 12.0 eV more tightly than the perfect sheet does, so getting away costs more than passing.", "r²SCAN+rVV10": 0.0}, {"member": "two S vacancies, one in each face and as close as they can be", "r²SCAN+rVV10": 5.26, "HSE06+rVV10": 5.29, "rev-vdW-DF2": 5.2, "RPBE": 5.5}, {"member": "two neighbouring S vacancies in the upper face", "note": "On the way from below the atom meets a trap, out of which it has to climb about 3.1 eV in r²SCAN+rVV10, more than the barrier from that side.", "r²SCAN+rVV10": 4.6, "HSE06+rVV10": 4.69, "rev-vdW-DF2": 4.53, "RPBE": 4.82}, {"member": "a vacancy of one W and three of its S neighbours (cut from the upper face)", "note": "From above the atom relaxes as far as it does from below, so no barrier was found on the way in. What holds it back is the depth of its minimum. From below, another drop stopped further out, at a height of -2.5 Å and 4.2 eV higher in r²SCAN+rVV10, and the hop in from there wasn't climbed. In r²SCAN+rVV10 the opening holds the atom 6.7 eV more tightly than the perfect sheet does, so getting away costs more than passing.", "r²SCAN+rVV10": 0.0}, {"member": "two neighbouring empty S columns", "note": "In r²SCAN+rVV10 the opening holds the atom 4.4 eV more tightly than the perfect sheet does, so getting away costs more than passing.", "r²SCAN+rVV10": 3.31, "HSE06+rVV10": 3.41, "rev-vdW-DF2": 3.51, "RPBE": 3.57}, {"member": "a vacancy of one W and all its six S neighbours", "note": "In r²SCAN+rVV10 the opening holds the atom 7.2 eV more tightly than the perfect sheet does, so getting away costs more than passing. ", "r²SCAN+rVV10": 0.26, "HSE06+rVV10": 0.21, "rev-vdW-DF2": 0.19, "RPBE": 0.26}], "agreement": {"margin": 0.1, "all methods": {"on_each_member's_sign": {"agree": 7, "disagree": 0}, "on_each_pair's_order": {"agree": 19, "disagree": 1, "too_close_to_tell": 1}}, "HSE06+rVV10 against r²SCAN+rVV10": {"on_each_member's_sign": {"agree": 7, "disagree": 0}, "on_each_pair's_order": {"agree": 19, "disagree": 1, "too_close_to_tell": 1}, "mean_difference": -0.0457, "mean_absolute_difference_as_percent_of_the_mean_size": 2.9, "mean_absolute_difference_in_changes_between_members_as_percent_of_their_mean_size": 7.2}, "rev-vdW-DF2 against r²SCAN+rVV10": {"on_each_member's_sign": {"agree": 7, "disagree": 0}, "on_each_pair's_order": {"agree": 20, "disagree": 0, "too_close_to_tell": 1}, "mean_difference": 0.0414, "mean_absolute_difference_as_percent_of_the_mean_size": 2.7, "mean_absolute_difference_in_changes_between_members_as_percent_of_their_mean_size": 7.1}, "RPBE against r²SCAN+rVV10": {"on_each_member's_sign": {"agree": 7, "disagree": 0}, "on_each_pair's_order": {"agree": 20, "disagree": 0, "too_close_to_tell": 1}, "mean_difference": 0.251, "mean_absolute_difference_as_percent_of_the_mean_size": 6.6, "mean_absolute_difference_in_changes_between_members_as_percent_of_their_mean_size": 7.7}}}, {"quantity": "the atom's binding energy in the deepest minimum that was found at the opening with the sheet's atoms in their places, from the free atom (positive where it binds), in eV", "methods_and_checks": ["Plane-wave PAW DFT in our DFT code, on a neutral, free-standing sheet. r²SCAN+rVV10 (in TaS₂ and NbS₂, rev-vdW-DF2) relaxed the minima and paths, which the learned potential PET-MAD-S 1.6 proposed, and the other functionals are single points at its structures. The barriers are unchecked, as we found no measured one for a metal's passage through a known opening. Against related measurements, mostly on supported sheets or bulk crystals, r²SCAN+rVV10 missed two of our marks. Taking a top under the free atom's energy plus 0.3 eV as passable, it gave 4 of 5 reported outcomes (3 of them inferred with DFT's help), but not the only one that was blocked, Au at bilayer silica. For K on graphene it gave a binding 46% (0.46 eV) stronger, and a height just over 7% lower, than those on graphite, against marks of 25% and 7%. It met our marks on 6 bond lengths in graphene's holes (1.2% off on average; 4 are EXAFS fits of N-doped carbon powders) and on adatoms' sites and magnetism (5 of 6 right, but not Co's site). The search can miss a lower path or minimum. A second one, with other random starts and twice the effort, moved 5 of 58 random cases' barriers by over 0.1 eV: one down by 0.4 eV (53%), and four up by 8 to 14%. Another learned potential led DFT to a barrier over 0.1 eV lower in 2 of 27 (by 4 to 5%), and to such a deeper minimum in 1 of 28 (by 7% of its binding). Cells about twice as large moved 10 barriers by 0.05 eV on average (1.5% of their mean, but 45% of the smallest), and their binding energies by up to 7%, though the cases that depend most on the k-mesh weren't among them. In 4 cases VASP, on the same structures, differed by up to 0.02 eV in the barrier (at most 8%) and up to 0.13 eV in the binding energy (29% of that one)."], "members": [{"member": "O in place of one S of the upper face", "note": "In r²SCAN+rVV10 a minimum with an atom of the sheet out of its place lies 1.25 eV deeper.", "r²SCAN+rVV10": 3.69, "HSE06+rVV10": 3.75, "rev-vdW-DF2": 3.66, "RPBE": 2.7}, {"member": "no defect", "note": "In r²SCAN+rVV10 a minimum with an atom of the sheet out of its place lies 2.09 eV deeper.", "r²SCAN+rVV10": 2.17, "HSE06+rVV10": 1.99, "rev-vdW-DF2": 2.02, "RPBE": 1.33}, {"member": "one S vacancy in the upper face", "r²SCAN+rVV10": 6.4, "HSE06+rVV10": 6.59, "rev-vdW-DF2": 6.14, "RPBE": 5.24}, {"member": "one W vacancy", "r²SCAN+rVV10": 14.15, "HSE06+rVV10": 14.81, "rev-vdW-DF2": 13.38, "RPBE": 12.39}, {"member": "two S vacancies, one in each face and as close as they can be", "r²SCAN+rVV10": 5.87, "HSE06+rVV10": 6.1, "rev-vdW-DF2": 5.62, "RPBE": 4.72}, {"member": "two neighbouring S vacancies in the upper face", "r²SCAN+rVV10": 6.57, "HSE06+rVV10": 6.73, "rev-vdW-DF2": 6.33, "RPBE": 5.46}, {"member": "a vacancy of one W and three of its S neighbours (cut from the upper face)", "r²SCAN+rVV10": 8.84, "HSE06+rVV10": 9.06, "rev-vdW-DF2": 8.5, "RPBE": 7.79}, {"member": "two neighbouring empty S columns", "r²SCAN+rVV10": 6.61, "HSE06+rVV10": 6.86, "rev-vdW-DF2": 6.34, "RPBE": 5.44}, {"member": "a vacancy of one W and all its six S neighbours", "r²SCAN+rVV10": 9.41, "HSE06+rVV10": 9.41, "rev-vdW-DF2": 9.27, "RPBE": 8.66}], "agreement": {"margin": 0.1, "all methods": {"on_each_member's_sign": {"agree": 9, "disagree": 0}, "on_each_pair's_order": {"agree": 35, "disagree": 0, "too_close_to_tell": 1}}, "HSE06+rVV10 against r²SCAN+rVV10": {"on_each_member's_sign": {"agree": 9, "disagree": 0}, "on_each_pair's_order": {"agree": 35, "disagree": 0, "too_close_to_tell": 1}, "mean_difference": 0.177, "mean_absolute_difference_as_percent_of_the_mean_size": 3.1, "mean_absolute_difference_in_changes_between_members_as_percent_of_their_mean_size": 6.3}, "rev-vdW-DF2 against r²SCAN+rVV10": {"on_each_member's_sign": {"agree": 9, "disagree": 0}, "on_each_pair's_order": {"agree": 35, "disagree": 0, "too_close_to_tell": 1}, "mean_difference": -0.272, "mean_absolute_difference_as_percent_of_the_mean_size": 3.8, "mean_absolute_difference_in_changes_between_members_as_percent_of_their_mean_size": 5.4}, "RPBE against r²SCAN+rVV10": {"on_each_member's_sign": {"agree": 9, "disagree": 0}, "on_each_pair's_order": {"agree": 35, "disagree": 0, "too_close_to_tell": 1}, "mean_difference": -1.11, "mean_absolute_difference_as_percent_of_the_mean_size": 15.7, "mean_absolute_difference_in_changes_between_members_as_percent_of_their_mean_size": 7.7}}}]}